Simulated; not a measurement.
{"what": "Modifying a surface, as before an etch: added Br, on bare Al(111)", "coverage": "4 Br atoms in the cell, which is 4.8 per nm², or 1/3 for each (1×1) cell of the unreconstructed face", "series": "The coverage changes, through 1, 3, 4, 6, 9 and 12 in the cell.", "method": "Plane-wave PAW DFT in our DFT code, with a smooth cutoff centred on 570 eV, a shifted 4×4 mesh, a dipole correction, and Gaussian smearing of 0.2 eV, extrapolated to zero. Slabs and gases were relaxed in r²SCAN+rVV10. RPBE and rev-vdW-DF2 are single points on the r²SCAN+rVV10 structures and lattice, and of those only rev-vdW-DF2 has dispersion. The cell keeps the untreated lattice, so a modified layer can be strained. Energies have no zero-point, thermal or spin–orbit terms, and none is a barrier. Each slab's energy had a search for lower electronic states, spin-polarised ones included. Each gas is the lowest of a few shapes, in each functional's own lowest spin, which needn't be the measured ground state.", "starting_surface": "Al₆₀, over 82.7 Å². The slab was cut from the bulk crystal, with 5 atomic layers. The lowest 2 are held at the bulk's places.", "search": "Basin hopping with short anneals, on the learned potentials PET-MAD-XS and PET-MAD-S (1.6), which have no spin, tried 8,009 structures, with the added atoms on the surface, in its bonds and beneath it. From the lowest, 400 more were tried on another learned potential. In at least one round the lowest there didn't count, as part of its layer had come off or stood too high. The lowest structures at a lower coverage (repeated at other sites) and with other added elements were also tried here, first on a learned potential. The surface's own atoms could move, but none was added or lost. A structure didn't count if a molecule had come off, if two like added atoms had bonded, if one lay among the held atoms, or if it stood over 6 Å above the starting top. DFT calculated 20 of them and relaxed 14, with PET-MAD-S choosing the optimiser's steps. DFT ranked them without spin, apart from the few that had a search for lower states. The lowest in this cell needn't be the real surface's form, nor one that it can reach.", "known_errors": "This kind's check against measurements passed for structures, and missed for energies and levels. In r²SCAN+rVV10, 25 bond lengths of adatoms on metals, Si and Ge were off by a mean 1.3% (0.03 Å), and the commonest site was right in all 30 layers, though for I on Ni(100) the lowest structure was a rebuilt one, and not the measured overlayer. It overbound H, O, Cl and I on metals by a mean 12% of the bond to the free atom (0.41 eV in 14 cases, against a mark of 8%), and by 28% in the four with a halogen. On those 14, rev-vdW-DF2 erred by 12% and RPBE by 5%. They take the lowest calculated coverage, which can be below the measured one. In r²SCAN+rVV10, eight changes of a work function, ionisation energy or electron affinity were off by a mean 38% (0.51 eV, against a mark of 25%), and 11 of 12 measured signs were right. The largest error was 87% (2.6 eV), for O on diamond, where the search found a rebuilt layer that the real surface needn't have. Against nine measured enthalpies of reactions among main-group gases, the bare electronic energies were off by a mean 2% (0.16 eV) in r²SCAN+rVV10, 8% in RPBE, 5% in rev-vdW-DF2 and 2% in HSE06. Against four of tungsten's fluorides, which also lack spin–orbit coupling, r²SCAN+rVV10 overbound by a mean 7% (0.9 eV). Removal energies haven't been checked against measurements, and aren't etch rates. They can jump by several eV between coverages, with how well the hole heals. Of about 1,600 whose remaining atoms another calculation also reached, a fifth were over 10% lower with the rest in its lowest known form. RPBE's removal energies can be far below the others'. In one test each on Si, TiN and HfO₂, relaxing the slabs in RPBE at its own volume raised them by 1, 5 and 19% (up to 0.65 eV), which closed under a fifth of that difference. A second search, twice as hard and from another seed, ended over 0.05 eV a cell above or below the first in 3 of 78 plain overlayers, and in 33 of 76 rebuilt layers. Those 33 differed by a median 3% of the mean reaction energy (0.04 eV), and four by over 10%. On the same structures and one k-point, VASP differed from our DFT code by a mean 0.7% in both 173 reaction energies (0.01 eV) and 100 removal energies (0.03 eV). Lower structures can still have been missed. A rebuilt layer's shift of levels depends on the structure that its search ended in, which all the methods share. In 76 such layers a second search moved it by a mean 22% (0.24 eV) in r²SCAN+rVV10, and by up to 2 eV, with a change of sign. It moved 78 plain overlayers' shifts by a mean 4%, and seven of those by 0.05 to 0.5 eV.", "lowest_structure_in_r²SCAN+rVV10": "Back bonds broken in the cell: 8. Added atoms that lie beneath a neighbour: 0. Atoms other than H, N, O, S and halogens that lie over 1.2 Å from the starting places that they best match: 1 Al (up to 3.7 Å; 1 lifted by over 1.5 Å, and at most 2.4).", "reaction_energies_eV (negative is downhill)": [{"reaction": "1/2 Br₂(g) → Br(surface)", "mean_from_the_starting_surface": {"r²SCAN+rVV10": -1.89, "RPBE": -1.45, "rev-vdW-DF2": -1.79}, "methods_on_its_sign": "they agree", "mean_from_3_to_4_in_the_cell": {"r²SCAN+rVV10": -2.01, "RPBE": -1.41, "rev-vdW-DF2": -1.87}}, {"reaction": "Br(g) → Br(surface)", "mean_from_the_starting_surface": {"r²SCAN+rVV10": -3.06, "RPBE": -2.56, "rev-vdW-DF2": -3.03}, "methods_on_its_sign": "they agree"}, {"reaction": "HBr(g) → Br(surface) + 1/2 H₂(g)", "mean_from_the_starting_surface": {"r²SCAN+rVV10": -1.37, "RPBE": -0.97, "rev-vdW-DF2": -1.35}, "methods_on_its_sign": "they agree"}], "taking_off_an_atom": {"about": "The energy to take one atom of the surface into the gas, alone or with ligands from within 5 Å. PET-MAD-S ranked up to 12 unlike atoms that have enough within that reach, mostly with only their own and the nearest others, and DFT relaxed what the easiest of those left behind. That had no further search, so each value is an upper bound on its reaction's energy in this cell. A lone atom was taken from a modified site. Bonds and moves are net changes, since a like atom can drop into the hole. Only these products were tried.", "from_this_surface": [{"leaves_as": "AlBr₂(g)", "its_unpaired_electrons_in_r²SCAN+rVV10": 1, "energy_eV": {"r²SCAN+rVV10": 2.48, "RPBE": 1.65, "rev-vdW-DF2": 2.4}, "methods_on_the_sign": "they agree", "bonds_cut": {"Al–Al": 1, "Al–Br": 1}, "net_bonds_gained_by_the_rest": {"Al–Br": 1}, "its_ligands": "It had 2 of its 2 ligands already.", "atoms_tried": 11, "largest_move_of_the_rest_Å": 1.24}, {"leaves_as": "AlBr(g)", "its_unpaired_electrons_in_r²SCAN+rVV10": 0, "energy_eV": {"r²SCAN+rVV10": 2.27, "RPBE": 1.53, "rev-vdW-DF2": 1.89}, "methods_on_the_sign": "they agree", "bonds_cut": {"Al–Al": 1, "Al–Br": 2}, "net_bonds_gained_by_the_rest": {"Al–Br": 2}, "its_ligands": "It had 1 of its 1 ligand already.", "atoms_tried": 12, "largest_move_of_the_rest_Å": 1.39, "with_the_rest_in_its_lowest_known_form": {"about": "Another calculation reached a lower structure of the remaining atoms, by taking AlBr₃ off the surface with added Br (6 in the cell). Getting there from this one may take several hops, which weren't calculated.", "energy_eV": {"r²SCAN+rVV10": 2.15, "RPBE": 1.55, "rev-vdW-DF2": 1.86}}}, {"leaves_as": "AlBr₃(g)", "its_unpaired_electrons_in_r²SCAN+rVV10": 0, "energy_eV": {"r²SCAN+rVV10": 1.34, "RPBE": 0.34, "rev-vdW-DF2": 1.33}, "methods_on_the_sign": "they agree", "bonds_cut": {"Al–Al": 1, "Al–Br": 1}, "its_ligands": "It had 3 of its 3 ligands already.", "atoms_tried": 8, "largest_move_of_the_rest_Å": 0.17}], "from_the_starting_surface": [{"leaves_as": "Al(g)", "its_unpaired_electrons_in_r²SCAN+rVV10": 1, "energy_eV": {"r²SCAN+rVV10": 4.39, "RPBE": 3.73, "rev-vdW-DF2": 3.83}, "methods_on_the_sign": "they agree", "bonds_cut": {"Al–Al": 9}, "atoms_tried": 1, "largest_move_of_the_rest_Å": 0.04}]}, "the_modified_layer": {"about": "All in r²SCAN+rVV10, as means over each group. For the surface's own atoms, two numbers are the values before and after the modification. Bonds are judged by distance. A back bond joins two of the starting surface's atoms, other than H and terminal groups, and counts as broken once it's 25% longer or another atom has gone into it. ICOHP (more negative for a stronger covalent bond, and not a bond energy) and the bond order ICOBI come from our DFT code's own, still provisional projection, and compare only between bonds of the same elements. Bader's charges are left out where their basins are in doubt. Löwdin's depend on the projection, and show only trends.", "added_atoms": [{"atoms": "2 Br, bonded to 2 Al", "height_over_those_Å": 1.67, "Bader_charge_e": -0.83, "Löwdin_charge_e": -0.09, "Br–Al": {"length_Å": 2.525, "range_Å": [2.43, 2.65], "ICOHP_eV": -3.73, "ICOBI": 0.53}}, {"atoms": "2 Br, bonded to 1 Al", "height_over_those_Å": 0.93, "Bader_charge_e": -0.8, "Löwdin_charge_e": -0.23, "Br–Al": {"length_Å": 2.304, "ICOHP_eV": -6.05, "ICOBI": 0.85}}], "lowest_and_highest_added_atom_over_the_starting_top_Å": [1.87, 3.43], "mean_distance_to_the_nearest_like_added_atom_Å": {"Br": 3.83}, "the_surface's_atoms": [{"atoms": "3 Al, bonded to 1 Br of the added atoms", "rise_Å": 0.04, "Bader_charge_e": [0.01, 0.41], "change_of_Löwdin_charge_e": 0.11, "back_bonds_an_atom": {"before": 9.0, "kept": 8.0, "broken": 1.0}, "kept_back_bonds": {"to": "Al", "length_Å": [2.835, 2.855], "ICOHP_eV": [-1.94, -1.91], "ICOBI": [0.301, 0.29]}}, {"atoms": "1 lifted Al, bonded to 3 Br of the added atoms", "rise_Å": 2.43, "Bader_charge_e": [0.01, 2.08], "change_of_Löwdin_charge_e": 0.52, "back_bonds_an_atom": {"before": 9.0, "kept": 1.0, "broken": 8.0}, "kept_back_bonds": {"to": "Al", "length_Å": [2.82, 2.575], "ICOHP_eV": [-2.21, -3.94], "ICOBI": [0.337, 0.591]}}], "broken_back_bonds_in_the_cell": 8}, "levels_eV": {"work_function_before_and_after": {"r²SCAN+rVV10": [4.19, 5.09], "RPBE": [4.02, 4.91], "rev-vdW-DF2": [4.24, 5.15]}, "its_change": {"r²SCAN+rVV10": 0.9, "RPBE": 0.89, "rev-vdW-DF2": 0.91}}, "other_structures": {"others_that_r²SCAN+rVV10_relaxed_to_within_0.01_to_0.2_eV_a_cell": 5, "some_with_other_sites_or_bonds (which needn't be the next lowest)": [{"r²SCAN+rVV10_energy_above_this_one_eV_a_cell": 0.02, "added_atoms": "3 Br bonded to 2 Al; 1 Br bonded to 1 Al. Broken bonds of the surface's own: 8. New ones: 1."}, {"r²SCAN+rVV10_energy_above_this_one_eV_a_cell": 0.27, "added_atoms": "3 Br bonded to 2 Al; 1 Br bonded to 1 Al. Broken bonds of the surface's own: 0."}]}, "structure": {"about": "Relaxed in r²SCAN+rVV10, in Cartesian Å, and without its 36 deepest atoms.", "cell": [[9.77, 0.0, 0.0], [-4.885, 8.461, 0.0], [0.0, 0.0, 29.0]], "added": ["Br 2.32 5.99 14.73", "Br -3.67 6.59 14.58", "Br 8.59 1.08 14.03", "Br 4.75 0.03 13.17"], "others": ["Al 4.03 7.15 13.73", "Al 8.94 1.40 11.43", "Al -0.81 6.93 11.30", "Al 4.06 1.51 11.29", "Al -3.24 5.64 11.27", "Al -0.82 4.18 11.27", "Al 1.60 2.79 11.26", "Al 4.07 4.23 11.25", "Al 1.61 5.55 11.24", "Al 6.51 2.88 11.19", "Al -3.25 8.45 11.19", "Al 4.07 7.01 11.16", "Al 8.11 0.04 9.02", "Al 0.83 7.06 9.00", "Al -1.58 8.45 8.99", "Al 5.70 1.40 8.98", "Al 3.25 5.64 8.91", "Al 0.80 4.22 8.91", "Al 0.80 1.42 8.91", "Al 5.71 7.03 8.90", "Al -1.63 5.62 8.90", "Al 3.24 2.83 8.90", "Al -1.61 2.82 8.90", "Al 5.71 4.23 8.89"]}, "second_code": {"method": "r²SCAN+rVV10 single points on the same structures, in our DFT code and in VASP (600 eV), in eV. Both use one k-point, so they compare the codes and aren't converged values.", "1/2 Br₂(g) → Br(surface)": {"our DFT code": -2.01, "VASP": -2.02}}, "run_times": ["r²SCAN+rVV10 relaxation of the starting surface in our DFT code, with other functionals' single points (60 atoms): 284 s on 16 vCPUs (AMD EPYC).", "r²SCAN+rVV10 relaxations of a gas in our DFT code, with other functionals' single points, 8 runs (1 to 4 atoms): 29 to 1,477 s each on 8 vCPUs (AMD EPYC, AMD EPYC 9755, Intel Xeon).", "relaxations with the treatment undone, on the learned potential PET-MAD-S (1.6): 12 s on 32 vCPUs (Intel Xeon 6975P-C).", "r²SCAN+rVV10 relaxations of the surfaces that products leave behind, in our DFT code, with other functionals' single points, 2 runs (59 to 61 atoms): 225 to 1,591 s each on 32 vCPUs (Intel Xeon).", "basin hopping on the learned potentials PET-MAD-XS and PET-MAD-S (1.6), 2 runs (64 atoms): 553 to 604 s each on 16 vCPUs (Intel Xeon).", "relaxations with a learned potential, and not DFT, 4 runs (64 atoms): 1 to 32 s each on one shared H100.", "r²SCAN+rVV10 relaxations of a coverage's candidates in our DFT code, with other functionals' single points (64 atoms): 1,297 s on 32 vCPUs (AMD EPYC).", "a look for atoms to remove, on the learned potential PET-MAD-S (1.6): 49 s on 32 vCPUs (AMD EPYC 9755).", "single point with r²SCAN+rVV10 in our DFT code, 2 runs (60 to 64 atoms): 67 to 80 s each on 16 vCPUs (AMD EPYC)."]}